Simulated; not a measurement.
{"formula": "SrCrF4", "space_group": "I4/mcm", "property": "Bader charges", "method": {"name": "r²SCAN+U (U = 1 eV on Cr), with Bader's analysis of the density", "program": "our DFT code", "known_error": "In our tests on over 100 crystals, our DFT code's and VASP's mean charges of an element differed by 0.01 e in the median, and by about 0.3 e at most, in perchlorates, where our DFT code's match a calculation with all the electrons."}, "notes": ["A Bader charge is not an oxidation state: in a salt it's usually smaller, and in an alloy it also counts how the atoms share the space.", "Our own script averages the atoms' charges, and gives any maximum of the density on a bond between two like atoms of a non-metal or metalloid to those atoms.", "The remaining notes are on the crystal's structure and ground state.", "In our tests on five chlorides and bromides, the gap in r²SCAN with a U was up to 1.5 eV too narrow. We have tested no fluoride, whose gap may be several eV too narrow.", "r²SCAN+U can choose the wrong magnetic order, or give one to a crystal that really has none.", "With a U, an order of the d orbitals can distort a crystal far more than it really does."], "caution": "The crystal's structure or ground state is in some doubt; see the notes after the results.", "structure": {"cell": {"a": 5.688, "c": 10.878}, "sites": [["Sr", "4a", 0, 0, 0.25], ["Cr", "4d", 0, 0.5, 0.5], ["F", "16l", 0.176, 0.676, 0.126]], "relaxed_in": "r²SCAN+U (U = 1 eV on Cr)", "starting_structure": "a calculated one from the Materials Project"}, "values": {"mean_charges_e": {"Sr": 1.73, "Cr": 1.57, "F": -0.83}, "mean_basin_volumes_Å3": {"Sr": 16.0, "Cr": 12.3, "F": 14.8}}, "ground_state": {"method": "r²SCAN+U", "program": "our DFT code", "energy_above_hull_meV_per_atom": 0, "magnetic_order": "ferromagnetic", "kind_of_order_is_decided_in_this_method": false}, "notes_on_the_results": {"notes": ["The remaining notes are on the crystal's structure and ground state.", "The crystal's relaxation moved far from the starting structure.", "Learned potentials relaxed some other structures of this formula and put them higher, and DFT didn't calculate them, so one may still be lower.", "The lowest calculated mixture of competing phases rests on the fitted energy of Cr, with which that metal's compounds are usually off by 0.1 eV for each of its atoms, and seldom by over 0.3. Alloys and other metal-rich compounds of Cr are left out in r²SCAN+U, and one of them might lower the mixture.", "The magnetic order is undecided, since the lowest states are too close to rank with confidence.", "The gap depends on the order: in r²SCAN+U and on the same k-points, another state, with opposed spins and no net moment, has a gap that is 0.18 eV wider."]}, "run_times": {"this_property": ["Our DFT code, r²SCAN+U single point with Bader charges (12 atoms, 256 k-points, spin-polarised): 61 s on 4 vCPUs (AMD EPYC)."]}}